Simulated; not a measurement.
{"series": "On surfaces of HfO₂ that end in a halide, a metal atom takes 1 NMe₂ in exchange for the surface's halide", "what_changes": "the face or the site", "about": "These values are gathered from the members' own records, and the series may have further members that aren't given here. A pair of members is compared in the methods that have both. The methods disagree on it if two put it in opposite orders, each by more than any stated margin, and it's otherwise too close to tell if one is within that margin. Signs are counted likewise. A percentage is null where the mean size is within the margin. Agreement between methods doesn't show that they're right.", "quantities": [{"quantity": "the energy to take up the last ligand from its acid, in eV", "methods_and_checks": ["A model of a step in thermal atomic layer etching. Materials and reagents are varied systematically, so this pair needn't be a known or workable etch. Each value is the energy of its equation's right side less the left, so a large positive one is a very unfavourable step. What isn't in square brackets is a gas. Each gas is the one written molecule, though some would condense or form dimers, as those of Al and Ga do strongly. Plane-wave PAW DFT, with no zero-point terms. Learned potentials proposed the structures, r²SCAN+rVV10 converged them, and any other method is a single point on those. RPBE has no dispersion term, so can put a state that dispersion binds, as it does a large adsorbed molecule, far too high. This sort missed our check against the temperatures at which chlorosilanes and TiCl₄ begin to etch fluoride powders, which tests only an order. Over 17 cases, the energy of an atom's whole removal from one flat face in r²SCAN+rVV10 put 28 of 38 like pairs (74%) in the measured order, where the mark was 75% and chance gives 50%. Those cases rest on seven slabs, and no other ligand or sort of surface was tested. With two or more ligands on the atom, one search alone can miss a far lower form. "], "members": [{"member": "amorphous HfO₂ with 6.7 F per nm²", "note": "[surface] + HNMe₂ → [Hf with 1 NMe₂] + HF. It starts from a rebuilt surface, 0.21 eV below the prepared one in r²SCAN+rVV10, in which the Hf atom has 5 F and 1 O as neighbours. An O and an F beside that atom have traded sites. NMe₂ is dimethylamide. The whole face can rebuild to a lower form. Its own record lists a doubt.", "r²SCAN+rVV10": 0.65, "HSE06-D3(BJ)": 0.52, "rev-vdW-DF2": 0.62, "RPBE": 1.2, "ωB97M-V": 0.58}, {"member": "chlorinated monoclinic HfO₂(-111), with 9.2 Cl per nm²", "note": "[surface] + HNMe₂ → [Hf with 1 NMe₂] + HCl. It starts from a rebuilt surface, 0.76 eV below the prepared one in r²SCAN+rVV10, in which the Hf atom has already come out onto the surface, 3.2 Å from its site, and has 5 Cl and 1 O as neighbours. Some O and Cl have also changed sites. NMe₂ is dimethylamide. Its own record lists a doubt.", "r²SCAN+rVV10": 0.61, "HSE06-D3(BJ)": 0.64, "rev-vdW-DF2": 0.58, "RPBE": 0.9, "ωB97M-V": 0.57}, {"member": "fluorinated monoclinic HfO₂(-111), with 18.3 F per nm²", "note": "[surface] + HNMe₂ → [Hf with 1 NMe₂] + HF. It starts from a rebuilt surface, 1.19 eV below the prepared one in r²SCAN+rVV10, in which the Hf atom has already come out onto the surface, 6.3 Å from its site, and has 6 F as neighbours. An O and an F have also traded sites 8 Å from that atom, which gives 0.2 eV of that gain. With 1 NMe₂, 1 of the surface's own O has changed site. That state's energy includes this, on which the methods can differ much. With 1 NMe₂, the Hf atom has moved 6.5 Å from its place in the rebuilt surface. NMe₂ is dimethylamide. The whole face can rebuild to a lower form. Its own record lists a doubt.", "r²SCAN+rVV10": 0.75, "HSE06-D3(BJ)": 0.87, "rev-vdW-DF2": 1.05, "ωB97M-V": 0.69}]}, {"quantity": "the energy for the atom to leave with its ligands, in eV", "methods_and_checks": ["A model of a step in thermal atomic layer etching. Materials and reagents are varied systematically, so this pair needn't be a known or workable etch. Each value is the energy of its equation's right side less the left, so a large positive one is a very unfavourable step. What isn't in square brackets is a gas. Each gas is the one written molecule, though some would condense or form dimers, as those of Al and Ga do strongly. Plane-wave PAW DFT, with no zero-point terms. Learned potentials proposed the structures, r²SCAN+rVV10 converged them, and any other method is a single point on those. RPBE has no dispersion term, so can put a state that dispersion binds, as it does a large adsorbed molecule, far too high. This sort missed our check against the temperatures at which chlorosilanes and TiCl₄ begin to etch fluoride powders, which tests only an order. Over 17 cases, the energy of an atom's whole removal from one flat face in r²SCAN+rVV10 put 28 of 38 like pairs (74%) in the measured order, where the mark was 75% and chance gives 50%. Those cases rest on seven slabs, and no other ligand or sort of surface was tested. With two or more ligands on the atom, one search alone can miss a far lower form. "], "members": [{"member": "amorphous HfO₂ with 6.7 F per nm²", "note": "[Hf with 1 NMe₂] → [vacancy] + HfF₃(NMe₂). It starts from a rebuilt surface, 0.21 eV below the prepared one in r²SCAN+rVV10, in which the Hf atom has 5 F and 1 O as neighbours. An O and an F beside that atom have traded sites. Around the vacancy, 1 of the surface's own O has changed site. That state's energy includes this, on which the methods can differ much. The whole face can rebuild to a lower form. Its own record lists a doubt.", "r²SCAN+rVV10": 4.98, "HSE06-D3(BJ)": 4.79, "rev-vdW-DF2": 4.06, "RPBE": 1.94, "ωB97M-V": 5.18}, {"member": "chlorinated monoclinic HfO₂(-111), with 9.2 Cl per nm²", "note": "[Hf with 1 NMe₂] → [vacancy] + HfCl₃(NMe₂). It starts from a rebuilt surface, 0.76 eV below the prepared one in r²SCAN+rVV10, in which the Hf atom has already come out onto the surface, 3.2 Å from its site, and has 5 Cl and 1 O as neighbours. Some O and Cl have also changed sites. Around the vacancy, 1 of the surface's own O has changed site. That state's energy includes this, on which the methods can differ much. Its own record lists a doubt.", "r²SCAN+rVV10": 2.41, "HSE06-D3(BJ)": 2.64, "rev-vdW-DF2": 1.97, "RPBE": -0.03, "ωB97M-V": 2.67}, {"member": "fluorinated monoclinic HfO₂(-111), with 18.3 F per nm²", "note": "[Hf with 1 NMe₂] → [vacancy] + HfF₃(NMe₂). It starts from a rebuilt surface, 1.19 eV below the prepared one in r²SCAN+rVV10, in which the Hf atom has already come out onto the surface, 6.3 Å from its site, and has 6 F as neighbours. An O and an F have also traded sites 8 Å from that atom, which gives 0.2 eV of that gain. With 1 NMe₂, 1 of the surface's own O has changed site. That state's energy includes this, on which the methods can differ much. With 1 NMe₂, the Hf atom has moved 6.5 Å from its place in the rebuilt surface. The whole face can rebuild to a lower form. Its own record lists a doubt.", "r²SCAN+rVV10": 3.13, "HSE06-D3(BJ)": 2.76, "rev-vdW-DF2": 2.19, "ωB97M-V": 3.27}]}, {"quantity": "the energy of the whole removal from this site, in eV", "methods_and_checks": ["A model of a step in thermal atomic layer etching. Materials and reagents are varied systematically, so this pair needn't be a known or workable etch. Each value is the energy of its equation's right side less the left, so a large positive one is a very unfavourable step. What isn't in square brackets is a gas. Each gas is the one written molecule, though some would condense or form dimers, as those of Al and Ga do strongly. Plane-wave PAW DFT, with no zero-point terms. Learned potentials proposed the structures, r²SCAN+rVV10 converged them, and any other method is a single point on those. RPBE has no dispersion term, so can put a state that dispersion binds, as it does a large adsorbed molecule, far too high. This sort missed our check against the temperatures at which chlorosilanes and TiCl₄ begin to etch fluoride powders, which tests only an order. Over 17 cases, the energy of an atom's whole removal from one flat face in r²SCAN+rVV10 put 28 of 38 like pairs (74%) in the measured order, where the mark was 75% and chance gives 50%. Those cases rest on seven slabs, and no other ligand or sort of surface was tested. With two or more ligands on the atom, one search alone can miss a far lower form. "], "members": [{"member": "amorphous HfO₂ with 6.7 F per nm²", "note": "[surface] + HNMe₂ → [vacancy] + HfF₃(NMe₂) + HF. It starts from a rebuilt surface, 0.21 eV below the prepared one in r²SCAN+rVV10, in which the Hf atom has 5 F and 1 O as neighbours. An O and an F beside that atom have traded sites. Around the vacancy, 1 of the surface's own O has changed site. That state's energy includes this, on which the methods can differ much. The whole face can rebuild to a lower form. Its own record lists a doubt.", "r²SCAN+rVV10": 5.63, "HSE06-D3(BJ)": 5.31, "rev-vdW-DF2": 4.69, "RPBE": 3.14, "ωB97M-V": 5.76}, {"member": "chlorinated monoclinic HfO₂(-111), with 9.2 Cl per nm²", "note": "[surface] + HNMe₂ → [vacancy] + HfCl₃(NMe₂) + HCl. It starts from a rebuilt surface, 0.76 eV below the prepared one in r²SCAN+rVV10, in which the Hf atom has already come out onto the surface, 3.2 Å from its site, and has 5 Cl and 1 O as neighbours. Some O and Cl have also changed sites. Around the vacancy, 1 of the surface's own O has changed site. That state's energy includes this, on which the methods can differ much. Its own record lists a doubt.", "r²SCAN+rVV10": 3.02, "HSE06-D3(BJ)": 3.27, "rev-vdW-DF2": 2.55, "ωB97M-V": 3.25}, {"member": "fluorinated monoclinic HfO₂(-111), with 18.3 F per nm²", "note": "[surface] + HNMe₂ → [vacancy] + HfF₃(NMe₂) + HF. It starts from a rebuilt surface, 1.19 eV below the prepared one in r²SCAN+rVV10, in which the Hf atom has already come out onto the surface, 6.3 Å from its site, and has 6 F as neighbours. An O and an F have also traded sites 8 Å from that atom, which gives 0.2 eV of that gain. The whole face can rebuild to a lower form. Its own record lists a doubt.", "r²SCAN+rVV10": 3.88, "HSE06-D3(BJ)": 3.63, "rev-vdW-DF2": 3.24, "RPBE": 2.2, "ωB97M-V": 3.96}]}, {"quantity": "the energy to take up the last ligand from another reagent, in eV", "methods_and_checks": ["A model of a step in thermal atomic layer etching. Materials and reagents are varied systematically, so this pair needn't be a known or workable etch. Each value is the energy of its equation's right side less the left, so a large positive one is a very unfavourable step. What isn't in square brackets is a gas. Each gas is the one written molecule, though some would condense or form dimers, as those of Al and Ga do strongly. Plane-wave PAW DFT, with no zero-point terms. Learned potentials proposed the structures, r²SCAN+rVV10 converged them, and any other method is a single point on those. RPBE has no dispersion term, so can put a state that dispersion binds, as it does a large adsorbed molecule, far too high. This sort missed our check against the temperatures at which chlorosilanes and TiCl₄ begin to etch fluoride powders, which tests only an order. Over 17 cases, the energy of an atom's whole removal from one flat face in r²SCAN+rVV10 put 28 of 38 like pairs (74%) in the measured order, where the mark was 75% and chance gives 50%. Those cases rest on seven slabs, and no other ligand or sort of surface was tested. With two or more ligands on the atom, one search alone can miss a far lower form. "], "members": [{"member": "amorphous HfO₂ with 6.7 F per nm²", "note": "[surface] + Ga(NMe₂)₃ → [Hf with 1 NMe₂] + GaF(NMe₂)₂. It starts from a rebuilt surface, 0.21 eV below the prepared one in r²SCAN+rVV10, in which the Hf atom has 5 F and 1 O as neighbours. An O and an F beside that atom have traded sites. The whole face can rebuild to a lower form. Its own record lists a doubt.", "r²SCAN+rVV10": -0.09, "HSE06-D3(BJ)": -0.16, "rev-vdW-DF2": -0.07, "RPBE": 0.29, "ωB97M-V": -0.12}, {"member": "fluorinated monoclinic HfO₂(-111), with 18.3 F per nm²", "note": "[surface] + Ga(NMe₂)₃ → [Hf with 1 NMe₂] + GaF(NMe₂)₂. It starts from a rebuilt surface, 1.19 eV below the prepared one in r²SCAN+rVV10, in which the Hf atom has already come out onto the surface, 6.3 Å from its site, and has 6 F as neighbours. An O and an F have also traded sites 8 Å from that atom, which gives 0.2 eV of that gain. With 1 NMe₂, 1 of the surface's own O has changed site. That state's energy includes this, on which the methods can differ much. With 1 NMe₂, the Hf atom has moved 6.5 Å from its place in the rebuilt surface. The whole face can rebuild to a lower form. Its own record lists a doubt.", "r²SCAN+rVV10": 0.01, "HSE06-D3(BJ)": 0.18, "rev-vdW-DF2": 0.36, "ωB97M-V": -0.01}]}, {"quantity": "the energy of the whole removal from this site by that reagent, in eV", "methods_and_checks": ["A model of a step in thermal atomic layer etching. Materials and reagents are varied systematically, so this pair needn't be a known or workable etch. Each value is the energy of its equation's right side less the left, so a large positive one is a very unfavourable step. What isn't in square brackets is a gas. Each gas is the one written molecule, though some would condense or form dimers, as those of Al and Ga do strongly. Plane-wave PAW DFT, with no zero-point terms. Learned potentials proposed the structures, r²SCAN+rVV10 converged them, and any other method is a single point on those. RPBE has no dispersion term, so can put a state that dispersion binds, as it does a large adsorbed molecule, far too high. This sort missed our check against the temperatures at which chlorosilanes and TiCl₄ begin to etch fluoride powders, which tests only an order. Over 17 cases, the energy of an atom's whole removal from one flat face in r²SCAN+rVV10 put 28 of 38 like pairs (74%) in the measured order, where the mark was 75% and chance gives 50%. Those cases rest on seven slabs, and no other ligand or sort of surface was tested. With two or more ligands on the atom, one search alone can miss a far lower form. "], "members": [{"member": "amorphous HfO₂ with 6.7 F per nm²", "note": "[surface] + Ga(NMe₂)₃ → [vacancy] + HfF₃(NMe₂) + GaF(NMe₂)₂. It starts from a rebuilt surface, 0.21 eV below the prepared one in r²SCAN+rVV10, in which the Hf atom has 5 F and 1 O as neighbours. An O and an F beside that atom have traded sites. Around the vacancy, 1 of the surface's own O has changed site. That state's energy includes this, on which the methods can differ much. The whole face can rebuild to a lower form. Its own record lists a doubt.", "r²SCAN+rVV10": 4.89, "HSE06-D3(BJ)": 4.62, "rev-vdW-DF2": 3.99, "RPBE": 2.23, "ωB97M-V": 5.06}, {"member": "fluorinated monoclinic HfO₂(-111), with 18.3 F per nm²", "note": "[surface] + Ga(NMe₂)₃ → [vacancy] + HfF₃(NMe₂) + GaF(NMe₂)₂. It starts from a rebuilt surface, 1.19 eV below the prepared one in r²SCAN+rVV10, in which the Hf atom has already come out onto the surface, 6.3 Å from its site, and has 6 F as neighbours. An O and an F have also traded sites 8 Å from that atom, which gives 0.2 eV of that gain. The whole face can rebuild to a lower form. Its own record lists a doubt.", "r²SCAN+rVV10": 3.14, "HSE06-D3(BJ)": 2.94, "rev-vdW-DF2": 2.55, "RPBE": 1.29, "ωB97M-V": 3.26}], "agreement": {"margin": 0.03, "all methods but RPBE": {"on_each_member's_sign": {"agree": 2, "disagree": 0}, "on_each_pair's_order": {"agree": 1, "disagree": 0}}, "all methods": {"on_each_member's_sign": {"agree": 2, "disagree": 0}, "on_each_pair's_order": {"agree": 1, "disagree": 0}}, "HSE06-D3(BJ) against r²SCAN+rVV10": {"on_each_member's_sign": {"agree": 2, "disagree": 0}, "on_each_pair's_order": {"agree": 1, "disagree": 0}, "mean_difference": -0.235, "mean_absolute_difference_as_percent_of_the_mean_size": 5.9, "mean_absolute_difference_in_changes_between_members_as_percent_of_their_mean_size": 4.0}, "rev-vdW-DF2 against r²SCAN+rVV10": {"on_each_member's_sign": {"agree": 2, "disagree": 0}, "on_each_pair's_order": {"agree": 1, "disagree": 0}, "mean_difference": -0.745, "mean_absolute_difference_as_percent_of_the_mean_size": 18.6, "mean_absolute_difference_in_changes_between_members_as_percent_of_their_mean_size": 17.7}, "ωB97M-V against r²SCAN+rVV10": {"on_each_member's_sign": {"agree": 2, "disagree": 0}, "on_each_pair's_order": {"agree": 1, "disagree": 0}, "mean_difference": 0.145, "mean_absolute_difference_as_percent_of_the_mean_size": 3.6, "mean_absolute_difference_in_changes_between_members_as_percent_of_their_mean_size": 2.9}, "RPBE against r²SCAN+rVV10": {"on_each_member's_sign": {"agree": 2, "disagree": 0}, "on_each_pair's_order": {"agree": 1, "disagree": 0}, "mean_difference": -2.25, "mean_absolute_difference_as_percent_of_the_mean_size": 56.2, "mean_absolute_difference_in_changes_between_members_as_percent_of_their_mean_size": 46.3}}}]}